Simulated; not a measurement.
{"series": "Core levels after a step on several surfaces: Ir(acac)₃ binds at X–H and loses acac as Hacac", "what_changes": "the surface", "about": "These values are gathered from the members' own records, and the series may have further members that aren't given here. A pair of members is compared in the methods that have both. The methods disagree on it if two put it in opposite orders, each by more than any stated margin, and it's otherwise too close to tell if one is within that margin. Signs are counted likewise. A percentage is null where the mean size is within the margin. Agreement between methods doesn't show that they're right.", "quantities": [{"quantity": "Ir 4f7/2 binding energy from the clean face's vacuum level, in eV", "methods_and_checks": ["Plane-wave PAW DFT in VASP 6.6.1, as the difference of total energies with and without a core hole, corrected on a surface for the hole's periodic images. Each functional takes the same structure, which r²SCAN+rVV10 in our DFT code relaxed, mostly from a learned potential's proposal. Each element's binding energies are tied to one measured line, so the functionals' agreement on their size shows little, and it's their changes between members that test them. The runs have a frozen core, and on our test molecules r²SCAN's 2p shifts of Al, Si, P and S were on average 6 to 7% larger than all-electron PySCF's, by up to 0.6 eV, and some metals' were off by as large a share or more. A small shift whose initial- and final-state parts nearly cancel can be off by a larger one. A member with unlike atoms of an element gives the sort that its note names. Unless the quantity names an element, that atom can be of another element from one member to the next, as the one that binds comes first. Outside metals each face has its own zero, its vacuum level, so a change of binding energy between faces includes that of their potentials, and spectra wouldn't show it as it stands. Members can differ in their site and coverage, and their own records have the known errors."], "members": [{"member": "Si(100)-(2×1), with one H on each dimer atom", "note": "4f7/2 of Ir in C10H14IrO4, bonded to 4 O, and to Si of the surface; its sort is unchecked against measurements", "r²SCAN": 66.28, "HSE06": 66.07, "PBEsol": 66.06}, {"member": "hydroxylated monoclinic HfO₂(-111), with 2.3 terminal OH and 2.3 bridging OH per nm²", "note": "4f7/2 of Ir in C10H14IrO4, bonded to 4 O, and to 2 O of the surface; its sort is unchecked against measurements", "r²SCAN": 67.45, "HSE06": 67.48, "PBEsol": 67.2}, {"member": "hydroxylated α-Al₂O₃(0001), with 15.3 bridging OH per nm²", "note": "4f7/2 of Ir in C10H14IrO4, bonded to 3 O, and to 3 O of the surface; its sort is unchecked against measurements", "r²SCAN": 66.19, "HSE06": 66.24, "PBEsol": 65.93}, {"member": "β-Si₃N₄(0001) with 6.0 NH₂ and 6.0 NH per nm²", "note": "4f7/2 of Ir in C10H14IrO4, bonded to 4 O, and to 2 N of the surface; its sort is unchecked against measurements", "r²SCAN": 66.25, "HSE06": 66.24, "PBEsol": 66.03}], "agreement": {"margin": 0.1, "all methods": {"on_each_member's_sign": {"agree": 4, "disagree": 0}, "on_each_pair's_order": {"agree": 3, "disagree": 1, "too_close_to_tell": 2}}, "HSE06 against r²SCAN": {"on_each_member's_sign": {"agree": 4, "disagree": 0}, "on_each_pair's_order": {"agree": 3, "disagree": 0, "too_close_to_tell": 3}, "mean_difference": -0.035, "mean_absolute_difference_as_percent_of_the_mean_size": 0.1, "mean_absolute_difference_in_changes_between_members_as_percent_of_their_mean_size": 21.5}, "PBEsol against r²SCAN": {"on_each_member's_sign": {"agree": 4, "disagree": 0}, "on_each_pair's_order": {"agree": 3, "disagree": 0, "too_close_to_tell": 3}, "mean_difference": -0.237, "mean_absolute_difference_as_percent_of_the_mean_size": 0.4, "mean_absolute_difference_in_changes_between_members_as_percent_of_their_mean_size": 3.9}}}, {"quantity": "O 1s binding energy from the clean face's vacuum level, in eV", "methods_and_checks": ["Plane-wave PAW DFT in VASP 6.6.1, as the difference of total energies with and without a core hole, corrected on a surface for the hole's periodic images. Each functional takes the same structure, which r²SCAN+rVV10 in our DFT code relaxed, mostly from a learned potential's proposal. Each element's binding energies are tied to one measured line, so the functionals' agreement on their size shows little, and it's their changes between members that test them. The runs have a frozen core, and on our test molecules r²SCAN's 2p shifts of Al, Si, P and S were on average 6 to 7% larger than all-electron PySCF's, by up to 0.6 eV, and some metals' were off by as large a share or more. A small shift whose initial- and final-state parts nearly cancel can be off by a larger one. A member with unlike atoms of an element gives the sort that its note names. Unless the quantity names an element, that atom can be of another element from one member to the next, as the one that binds comes first. Outside metals each face has its own zero, its vacuum level, so a change of binding energy between faces includes that of their potentials, and spectra wouldn't show it as it stands. Members can differ in their site and coverage, and their own records have the known errors."], "members": [{"member": "Si(100)-(2×1), with one H on each dimer atom", "note": "1s of O in C10H14IrO4, bonded to C and Ir; its own record has a doubt; its sort is unchecked against measurements. Its energy was slow to settle, probably as electrons drifted into a level that the hole pulls down, so every functional's value may include some or all of that transfer.", "HSE06": 536.83, "PBEsol": 536.93}, {"member": "hydroxylated monoclinic HfO₂(-111), with 2.3 terminal OH and 2.3 bridging OH per nm²", "note": "1s of O in C10H14IrO4, bonded to C and Ir, and to Hf of the surface; its sort is unchecked against measurements", "r²SCAN": 537.71, "HSE06": 537.76, "PBEsol": 537.77}, {"member": "hydroxylated α-Al₂O₃(0001), with 15.3 bridging OH per nm²", "note": "1s of O in C10H14IrO4, bonded to C and Ir; the mean of 1 at 535.33 and 2 at 536.20 in r²SCAN; its sort is unchecked against measurements", "r²SCAN": 535.91, "HSE06": 535.91, "PBEsol": 535.99}, {"member": "β-Si₃N₄(0001) with 6.0 NH₂ and 6.0 NH per nm²", "note": "1s of O in C10H14IrO4, bonded to C and Ir; its own record has a doubt; its sort is unchecked against measurements. Its energy was slow to settle, probably as electrons drifted into a level that the hole pulls down, so every functional's value may include some or all of that transfer.", "HSE06": 536.03, "PBEsol": 536.12}]}, {"quantity": "C 1s binding energy from the clean face's vacuum level, in eV", "methods_and_checks": ["Plane-wave PAW DFT in VASP 6.6.1, as the difference of total energies with and without a core hole, corrected on a surface for the hole's periodic images. Each functional takes the same structure, which r²SCAN+rVV10 in our DFT code relaxed, mostly from a learned potential's proposal. Each element's binding energies are tied to one measured line, so the functionals' agreement on their size shows little, and it's their changes between members that test them. The runs have a frozen core, and on our test molecules r²SCAN's 2p shifts of Al, Si, P and S were on average 6 to 7% larger than all-electron PySCF's, by up to 0.6 eV, and some metals' were off by as large a share or more. A small shift whose initial- and final-state parts nearly cancel can be off by a larger one. A member with unlike atoms of an element gives the sort that its note names. Unless the quantity names an element, that atom can be of another element from one member to the next, as the one that binds comes first. Outside metals each face has its own zero, its vacuum level, so a change of binding energy between faces includes that of their potentials, and spectra wouldn't show it as it stands. Members can differ in their site and coverage, and their own records have the known errors."], "members": [{"member": "Si(100)-(2×1), with one H on each dimer atom", "note": "1s of C in C10H14IrO4, bonded to O and 2 C; its own record has a doubt; its sort is unchecked against measurements. Its energy was slow to settle, probably as electrons drifted into a level that the hole pulls down, so every functional's value may include some or all of that transfer.", "HSE06": 291.6, "PBEsol": 291.28}, {"member": "hydroxylated monoclinic HfO₂(-111), with 2.3 terminal OH and 2.3 bridging OH per nm²", "note": "1s of C in C10H14IrO4, bonded to O and 2 C; its own record has a doubt; its sort is unchecked against measurements. Its energy was slow to settle, probably as electrons drifted into a level that the hole pulls down, so every functional's value may include some or all of that transfer.", "HSE06": 292.0, "PBEsol": 291.5}, {"member": "hydroxylated α-Al₂O₃(0001), with 15.3 bridging OH per nm²", "note": "1s of C in C10H14IrO4, bonded to O and 2 C; the mean of 2 at 290.16 and 2 at 290.52 in r²SCAN; its own record has a doubt; its sort is unchecked against measurements. At least one line's energy was slow to settle, probably as electrons drifted into a level that the hole pulls down, so every functional's value may include some or all of that transfer.", "HSE06": 290.71, "PBEsol": 290.22}, {"member": "β-Si₃N₄(0001) with 6.0 NH₂ and 6.0 NH per nm²", "note": "1s of C in C10H14IrO4, bonded to O and 2 C; its own record has a doubt; its sort is unchecked against measurements. Its energy was slow to settle, probably as electrons drifted into a level that the hole pulls down, so every functional's value may include some or all of that transfer.", "HSE06": 291.03, "PBEsol": 290.53}]}, {"quantity": "shift from the substrate's own line, of a surface atom that the species has changed, in eV", "methods_and_checks": ["Plane-wave PAW DFT in VASP 6.6.1, as the difference of total energies with and without a core hole, corrected on a surface for the hole's periodic images. Each functional takes the same structure, which r²SCAN+rVV10 in our DFT code relaxed, mostly from a learned potential's proposal. Each element's binding energies are tied to one measured line, so the functionals' agreement on their size shows little, and it's their changes between members that test them. The runs have a frozen core, and on our test molecules r²SCAN's 2p shifts of Al, Si, P and S were on average 6 to 7% larger than all-electron PySCF's, by up to 0.6 eV, and some metals' were off by as large a share or more. A small shift whose initial- and final-state parts nearly cancel can be off by a larger one. A member with unlike atoms of an element gives the sort that its note names. Unless the quantity names an element, that atom can be of another element from one member to the next, as the one that binds comes first. Outside metals each face has its own zero, its vacuum level, so a change of binding energy between faces includes that of their potentials, and spectra wouldn't show it as it stands. Members can differ in their site and coverage, and their own records have the known errors."], "members": [{"member": "Si(100)-(2×1), with one H on each dimer atom", "note": "2p3/2 of surface Si bonded to 3 Si, and to Ir of the species; its sort is unchecked against measurements", "r²SCAN": 0.43, "HSE06": 0.47, "PBEsol": 0.42}, {"member": "hydroxylated monoclinic HfO₂(-111), with 2.3 terminal OH and 2.3 bridging OH per nm²", "note": "1s of surface O bonded to 2 Hf, and to Ir of the species; its sort is unchecked against measurements", "r²SCAN": -0.33, "HSE06": -0.33, "PBEsol": -0.26}, {"member": "hydroxylated α-Al₂O₃(0001), with 15.3 bridging OH per nm²", "note": "1s of surface O bonded to 2 Al, and to Ir of the species; its sort is unchecked against measurements", "r²SCAN": -0.6, "HSE06": -0.57, "PBEsol": -0.5}, {"member": "β-Si₃N₄(0001) with 6.0 NH₂ and 6.0 NH per nm²", "note": "1s of surface N bonded to H and Si, and to Ir of the species; its sort is unchecked against measurements", "r²SCAN": -0.17, "HSE06": -0.19, "PBEsol": -0.1}], "agreement": {"margin": 0.1, "all methods": {"on_each_member's_sign": {"agree": 3, "disagree": 0, "too_close_to_tell": 1}, "on_each_pair's_order": {"agree": 6, "disagree": 0}}, "HSE06 against r²SCAN": {"on_each_member's_sign": {"agree": 4, "disagree": 0}, "on_each_pair's_order": {"agree": 6, "disagree": 0}, "mean_difference": 0.0125, "mean_absolute_difference_as_percent_of_the_mean_size": 5.9, "mean_absolute_difference_in_changes_between_members_as_percent_of_their_mean_size": 6.5}, "PBEsol against r²SCAN": {"on_each_member's_sign": {"agree": 3, "disagree": 0, "too_close_to_tell": 1}, "on_each_pair's_order": {"agree": 6, "disagree": 0}, "mean_difference": 0.0575, "mean_absolute_difference_as_percent_of_the_mean_size": 16.3, "mean_absolute_difference_in_changes_between_members_as_percent_of_their_mean_size": 10.2}}}]}